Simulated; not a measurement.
{"formula": "Na3La2(BO3)3", "space_group": "Amm2", "property": "refractive index and optical absorption", "method": {"name": "r²SCAN by independent particles, moved to HSE06's gap, without excitons, local fields, phonons or spin–orbit coupling", "program": "dft", "known_error": "In our tests on 54 crystals with direct gaps over 1.2 eV, it missed the refractive index measured below the gap by 3% on average, while Abbe numbers were about a quarter too high, and absorption near the edge was often only half the measured."}, "notes": ["r²SCAN misplaces the f levels of La, so the transitions from or to them are unreliable.", "The remaining notes are on the crystal's structure and ground state.", "The gap in r²SCAN is typically 20 to 30% too narrow, by our tests."], "values": {"refractive_index_at_long_wavelengths": 1.71, "electronic_permittivity": 2.94, "refractive_index_at_589_nm": 1.73, "refractive_index_at_589_nm_by_polarisation": {"along a": 1.73, "along b": 1.74, "along c": 1.73}, "birefringence_at_long_wavelengths": 0.016, "birefringence_at_589_nm": 0.016, "abbe_number": 52, "onset_of_direct_absorption_at_1_per_μm_eV": 6.0, "onset_above_band_gap_eV": 0.52, "onset_of_direct_absorption_at_10_per_μm_eV": 6.83, "direct_absorption_at_589_nm_per_μm": 0, "efficiency_of_an_ideal_solar_cell_0.5_μm_thick_by_direct_absorption_percent": 0.0}, "structure": {"cell": {"a": 5.145, "b": 11.321, "c": 7.293}, "sites": [["Na", "2a", 0, 0, 0], ["Na", "2a", 0, 0, 0.4152], ["Na", "2b", 0.5, 0, 0.664], ["La", "4e", 0.5, 0.2128, 0.2892], ["B", "2b", 0.5, 0, 0.0614], ["B", "4d", 0, 0.215, 0.6118], ["O", "2b", 0.5, 0, 0.252], ["O", "4d", 0, 0.1744, 0.1923], ["O", "4e", 0.5, 0.1048, 0.9691], ["O", "8f", 0.233, 0.1586, 0.5774]], "relaxed_in": "r²SCAN", "starting_structure": "a calculated one from the Materials Project"}, "ground_state": {"method": "r²SCAN", "program": "dft", "energy_above_hull_meV_per_atom": 0, "magnetic_order": "none"}, "notes_on_the_results": {"notes": ["Every transition is moved up by 1.06 eV, which makes the least direct gap 5.49 eV, as in HSE06. That is also its band gap.", "The transition across r²SCAN's least direct gap, at Γ, is forbidden or nearly so: its Kane energy 2|p|²/m is under 0.01 eV. The first transition at that point whose mean Kane energy is 1 eV or more lies 1.44 eV higher.", "Direct absorption that is under 1 per μm, but can still matter in a thick piece, begins at the least direct gap of 5.49 eV.", "Some polarisation reaches 1 per μm at 5.89 eV, and at 6.51 eV all of them do, a spread of 0.62 eV. By axis, it is first reached at 5.89 eV along a, 6.40 eV along b and 6.51 eV along c.", "Up to 12 eV, the mean ε₂, smoothed, has peaks of 2.6 at 8.5 eV and 4.4 at 10.4 eV.", "The onsets share the error of HSE06's gap. In our tests on crystals other than halides to which it gave 4 to 6 eV, HSE06 missed 14 measured band gaps by 0.4 eV on average, nearly always too narrow, and 28 edges of absorption by as much, either way."]}, "run_times": {"this_property": ["HSE06 single point with band energies (17 atoms, 36 k-points, bands at 4 k-points): 23 s on 16 vCPUs (AMD EPYC).", "r²SCAN single point with independent-particle optics, 2 runs (17 atoms, 96 k-points): 29 s (1 k-point for the optics, 53 empty bands) and 16 min (72 empty bands) on 4 vCPUs (AMD EPYC).", "Together these used 72 vCPU-minutes."]}}